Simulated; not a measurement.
{"capacitor": "A film of tetragonal (P4mm) PbTiO₃ (001), 11 cation planes thick, ending in PbO, at the polar bulk's lattice, between O-ended IrO₂(110) electrodes", "model": "It's a periodic stack at 0 K, which starts as one domain with abrupt, coherent interfaces, though the search may move their outermost anions. One slab of the electrode joins the film's top to the next image's bottom, which shorts the capacitor. The cell's area is 75.2 Å², each plane has 5 of the film's cations, and the electrodes are strained onto it. All but three planes at each face of the film move sideways as one, so in its middle the octahedra can't tilt, nor the film polarise in its plane.", "method": "Plane-wave PAW DFT in VASP 6.6.1 at 520 eV, with 2 irreducible k-points, Gaussian smearing of 0.15 eV and no spin. For each face the learned potential PET-MAD proposed structures, from a basin-hopping search of the registry and the outermost atoms' places, at one orientation of the electrode. Where it found several low ones, they were ranked by three DFT steps each, in a film of 9 cation planes whose middle was held as in the bulk. The whole stack's atoms and its third cell vector were then relaxed in r²SCAN+rVV10, with PET-MAD proposing the steps. Every other method is a single point on that structure. A barrier is the distance from the Fermi level to the film's band edge, extrapolated to its outermost cations along the straight line of the electrostatic potential at its middle's atoms, whose slope is the field. In a polar (001) fluorite that line is fitted with a tail from each face, which falls to 31% a plane, so its field is the one that the middle would have without the faces' distortions. r²SCAN+rVV10's edges are those of a crystal that repeats the film's middle, on a Γ-centred mesh and without spin–orbit coupling. Each other method's edges are those, moved by its difference from r²SCAN+rVV10 in the bulk. r²SCAN+rVV10, PBEsol, LDA and RPBE, whose gaps are too small, are each self-consistent in the whole stack, as is TASK, whose gap is wider. The values with HSE06's edges keep r²SCAN+rVV10's potential and Fermi level in the stack. HSE06's shift of the bulk's edges is calculated with the PAW file Pb_d, and everything else with Pb_d_GW. The polarisation is the Berry phase of the crystal that repeats the middle, and the displacement field adds the electrons' response to the film's field, by PBEsol's optical permittivity. A layer's offset is null where it lacks a fifth or more of the bulk's anions. A contact is a pair within 1.2 times the sum of its covalent radii, and isn't a bond where anions lie between two metals.", "known_errors": "These ideal interfaces miss our marks against measured ones, which are rough, oxidised and full of defects. Our 52 barriers with HSE06's edges are a mean of 0.6 eV (28%) off, counting three that we couldn't calculate as wholly wrong, and their changes between electrodes 0.47 eV (94%), with 71% of signs right. In GaN the Fermi level always came out too near the valence band, by up to 1.2 eV. In our own tests, HSE06 in the whole stack differed from its edges alone by a mean of 0.15 eV, and by up to 0.7 (25%). An electrode twice as thick moved two stacks' barriers by up to 0.07 eV (3%), and Quantum ESPRESSO matched VASP's PBEsol barriers to a mean of 0.01 eV (under 1%). The barriers' changes on switching also miss our mark. Eight are a mean of 0.7 eV (130%) from measured ones, which is worse than guessing no change. SrRuO₃'s screening length on BaTiO₃ is 2.1 and 3.4 times two measured ones. An electrode twice as thick moved two stacks' changes by 0.05 eV (14 and 10%). Faces of nearly the same energy can have very different barriers, and the search can miss a lower one. Between HfO₂, Hf₀.₅Zr₀.₅O₂ and ZrO₂ on one electrode, beyond the usual shift between those films, 30% of the barriers differed by over 0.25 eV (14% of their mean), and the worst by 2.5 eV, which can reverse the change on switching. So such a difference may come from the face that was found, and not from the film or electrode.", "numerical_checks": "The relaxation took 8 DFT points, and left a largest force of 0.017 eV/Å. A single point with spin kept some moments, but changed the energy by under 0.005 eV a cell, which is too little to tell whether the stack is magnetic. A finer k-mesh moves PBEsol's barriers by up to 0.002 eV (0.1% of its gap), and the voltage across the film from -0.336 to -0.339 V (by 1%).", "doubts": ["Some of these results are doubtful; see the notes after them."], "the_film's_bulk": {"lattice": "stress-free", "atoms_in_its_cell": 5, "that_cell's_r²SCAN+rVV10_edges_A": [3.879, 3.879, 4.179], "angles_deg": [90.0, 90.0, 90.0], "gaps_eV": {"r²SCAN+rVV10": 2.04, "PBEsol": 1.7, "LDA": 1.64, "RPBE": 1.78, "TASK": 2.55, "HSE06": 2.94}, "the_polar_phase's_r²SCAN+rVV10_polarisation_across_the_film_uC_per_cm2": 91.8, "its_PBEsol_optical_permittivity": 6.77}, "the_electrodes": {"crystal": "rutile IrO₂", "face": "O-ended IrO₂(110)", "r²SCAN+rVV10_bulk_a_b_c_A": [4.493, 4.493, 3.176], "principal_strains_to_fit_the_film_percent": [-3.5, -3.5], "atomic_planes": 9, "atoms_in_its_first_plane": {"O": 4}}, "on_switching": {"about": "The downward state is the upward one inverted. Each polarity has its own lowest interfaces, so these include any change in their bonding or registry, which a real electrode may not follow. The effective screening length is ε₀ times the barrier's change over the displacement field's, and is negative where that bonding outweighs the imperfect screening.", "either_electrode": {"electron_barrier_with_the_polarisation_pointing_away_less_towards_it_eV": {"r²SCAN+rVV10": 0.38, "PBEsol": 0.34, "LDA": 0.34, "RPBE": 0.37, "TASK": 0.53, "the_methods_agree_in_sign": "yes", "PBEsol_on_a_finer_k-mesh": 0.34}, "r²SCAN+rVV10_effective_screening_length_A": 0.02}}, "polarised_upwards": {"outcome": "It stays polar, with 93% of the bulk's polarisation across its middle.", "between_the_outermost_cation_planes_A": 21.17, "barriers_at_the_bottom_and_top_eV": {"HSE06's edges on r²SCAN+rVV10's line-up": {"for_electrons": [1.87, 1.49], "for_holes": [1.05, 1.43]}, "r²SCAN+rVV10": {"for_electrons": [1.35, 0.96], "for_holes": [0.68, 1.06]}, "PBEsol": {"for_electrons": [1.08, 0.74], "for_holes": [0.6, 0.94]}, "LDA": {"for_electrons": [1.03, 0.69], "for_holes": [0.59, 0.93]}, "RPBE": {"for_electrons": [1.14, 0.77], "for_holes": [0.62, 0.99]}, "TASK": {"for_electrons": [1.69, 1.17], "for_holes": [0.84, 1.37]}, "PBEsol_on_a_finer_k-mesh": {"for_electrons": [1.08, 0.74], "for_holes": [0.6, 0.94]}}, "upward_field_in_the_film_MV_per_cm": {"r²SCAN+rVV10": -1.8, "PBEsol": -1.6, "LDA": -1.6, "RPBE": -1.8, "TASK": -2.5}, "r²SCAN+rVV10_in_the_middle": {"upward_polarisation_of_its_structure_at_no_field_uC_per_cm2": 85.5, "upward_displacement_field_uC_per_cm2": 84.4, "strain_across_the_film_percent": -0.8}, "r²SCAN+rVV10_cation_planes_from_the_bottom": {"height_A": [0.0, 2.19, 4.38, 6.34, 8.54, 10.48, 12.69, 14.63, 16.84, 18.77, 21.17], "cations'_offset_above_their_layer's_anions_A": [0.86, 0.39, 0.42, 0.32, 0.42, 0.32, 0.43, 0.32, 0.43, 0.31, 0.62], "that_offset_in_the_bulk_A": [0.47, 0.34, 0.47, 0.34, 0.47, 0.34, 0.47, 0.34, 0.47, 0.34, 0.47], "states_at_the_Fermi_level_per_eV_and_cation": [0.097, 0.012, 0.0025, 0.00043, 0.00011, 2.8e-05, 3.8e-05, 0.00028, 0.00099, 0.011, 0.062], "cations'_mean_Bader_charge_e": [1.55, 2.24, 1.42, 2.28, 1.43, 2.28, 1.43, 2.28, 1.43, 2.28, 1.31]}, "r²SCAN+rVV10_interfaces": {"bottom": {"outermost_cations_to_the_electrode's_first_plane_A": 2.0, "that_plane's_buckling_A": 0.07, "outermost_non-metals'_heights_beyond_those_cations_A": {"O": [-0.22, 1.05, 1.12, 1.12, 1.21]}, "contacts_from_the_film_to_the_electrode": [{"pair": "O–Ir", "per_nm2": 5.3, "shortest_and_mean_A": [1.94, 1.98]}, {"pair": "Pb–O", "per_nm2": 4.0, "shortest_and_mean_A": [2.33, 2.42]}, {"pair": "Pb–Ir", "per_nm2": 2.7, "shortest_and_mean_A": [3.36, 3.38]}], "this_face_has_reacted": "The electrode took 4 of the film's O in each cell, against 5 of its cations in a plane.", "Bader_charge_of_the_electrode's_nearer_half_e_per_nm2": 0.14, "outermost_non-metals'_mean_Bader_charges_e": {"O": -1.03}, "search": "PET-MAD relaxed 192 structures, and DFT tried 4. In J/m² over the chosen one they had 0.08, 0.00, 0.03, 0.00 in r²SCAN+rVV10, roughly, and -0.01, 0.00, 0.00, 0.01 on PET-MAD."}, "top": {"outermost_cations_to_the_electrode's_first_plane_A": 1.63, "that_plane's_buckling_A": 0.09, "outermost_non-metals'_heights_beyond_those_cations_A": {"O": [-0.68, -0.68, -0.66, -0.64, -0.47]}, "contacts_from_the_film_to_the_electrode": [{"pair": "Pb–O", "per_nm2": 6.6, "shortest_and_mean_A": [2.24, 2.39]}, {"pair": "Pb–Ir", "per_nm2": 6.6, "shortest_and_mean_A": [2.87, 3.07]}], "Bader_charge_of_the_electrode's_nearer_half_e_per_nm2": -3.13, "outermost_non-metals'_mean_Bader_charges_e": {"O": -1.14}, "search": "PET-MAD relaxed 192 structures, and DFT tried 4. In J/m² over the chosen one they had 0.01, 0.00, 0.00, 0.02 in r²SCAN+rVV10, roughly, and -0.01, 0.00, 0.01, 0.02 on PET-MAD."}}, "r²SCAN+rVV10_structure": {"formula": "O128Pb30Ti25Ir24", "cell_A": [[3.879, 7.757, 0.0], [-7.757, 3.879, 0.0], [1.719, -4.366, 33.852]], "only_these_atoms_are_printed": "those from 0.7 Å inside the outermost cations' planes to 3.7 Å outside", "atoms_x_y_z_A": "Ir -3.38 6.04 -3.26; Ir 2.43 7.97 -3.26; Ir -6.28 5.08 -3.24; O -2.06 1.99 -3.24; Ir -0.48 6.98 -3.23; O -2.81 4.23 -3.20; O -1.09 8.77 -3.20; O -5.70 3.28 -3.18; Ir -3.88 2.61 -3.16; O 3.04 6.19 -3.13; O 0.10 5.20 -3.13; Ir -0.98 3.59 -3.11; O 0.87 2.98 -3.09; O -3.99 7.83 -3.08; Ir -2.90 9.44 -3.06; Ir 1.93 4.59 -3.06; O -0.03 0.80 -2.03; O 1.01 7.44 -2.01; O -4.79 5.54 -2.01; O -1.95 6.51 -1.96; O -3.88 2.39 -1.21; O -1.23 3.58 -1.12; O -2.88 9.51 -1.12; O 1.86 4.68 -1.05; Pb -3.43 4.29 -0.29; Pb -3.94 7.73 -0.10; Pb -0.18 7.97 0.00; Pb -7.61 3.85 0.13; O -6.05 5.73 0.22; Pb 0.37 3.65 0.25; O -2.15 5.63 20.49; O -2.09 2.30 20.50; O -5.84 5.59 20.51; O -1.67 9.78 20.53; O 1.90 5.69 20.70; Pb -4.31 7.49 20.80; Pb -0.65 7.54 21.03; Pb -0.35 3.97 21.24; Pb -7.61 4.04 21.32; Pb -3.87 3.27 21.46; O -0.20 2.10 22.77; O 0.66 9.06 22.78; O -2.14 7.99 22.80; O -5.08 7.05 22.86; Ir -1.16 5.04 23.86; O -0.08 6.66 23.92; O -2.99 5.68 23.92; O 2.79 7.61 23.97; Ir -3.12 10.88 23.97; O -5.90 4.71 24.05; Ir -1.68 1.66 24.09; O 0.64 4.40 24.10; O -4.18 9.27 24.10; O -2.24 3.46 24.10; Ir -3.58 7.47 24.12; Ir 1.25 2.61 24.13; Ir -0.71 8.45 24.14; O -1.31 10.24 24.16; Ir 1.73 6.01 24.22; Ir -4.07 4.09 24.23"}}, "notes_on_the_results": {"doubts": ["In this stack, the bottom face reacted in the search and isn't abrupt, as the electrode took 4 of the film's O in each cell, against 5 of its cations in a plane."]}, "run_times": ["r²SCAN+rVV10 relaxation of the film's bulk crystal in VASP (5 atoms): 538 s on 32 vCPUs (AMD EPYC).", "r²SCAN+rVV10, PBEsol, LDA, RPBE, TASK band edges of the film's bulk crystal in VASP (5 atoms): 48 s on 32 vCPUs (AMD EPYC).", "r²SCAN+rVV10, HSE06 band edges of the film's bulk crystal in VASP (5 atoms): 689 s on 32 vCPUs (AMD EPYC).", "r²SCAN+rVV10 Berry phases and PBEsol optical permittivity of the film's bulk crystal in VASP (5 atoms): 880 s on 32 vCPUs (AMD EPYC).", "r²SCAN+rVV10 relaxation of an electrode's bulk crystal in VASP (6 atoms): 997 s on 16 vCPUs (AMD EPYC).", "search for an interface's structure with the learned potential PET-MAD, 2 runs (157 atoms): 1,032 to 1,239 s each on 32 vCPUs (AMD EPYC).", "first relaxation of a capacitor with the learned potential PET-MAD, 8 runs (182 to 207 atoms): 20 to 42 s each on 8 vCPUs (AMD EPYC, Intel Xeon).", "r²SCAN+rVV10 relaxation of a capacitor in VASP, with steps from PET-MAD, 8 runs (182 to 207 atoms): 3,189 to 8,541 s each on 32 vCPUs (AMD EPYC, Intel Xeon).", "r²SCAN+rVV10 single point of a capacitor in VASP, with Bader charges by critic2 (207 atoms): 1,781 s on 32 vCPUs (Intel Xeon).", "PBEsol, LDA, RPBE single points of a capacitor in VASP (207 atoms): 2,810 s on 32 vCPUs (AMD EPYC).", "PBEsol single point of a capacitor in VASP (207 atoms): 2,538 s on 32 vCPUs (AMD EPYC).", "r²SCAN+rVV10 single point of a capacitor with spin in VASP (207 atoms): 5,741 s on 32 vCPUs (AMD EPYC).", "TASK single point of a capacitor in VASP (207 atoms): 2,166 s on 32 vCPUs (AMD EPYC).", "r²SCAN+rVV10 band edges and Berry phase of a crystal that repeats the film's middle in VASP (5 atoms): 97 s on 32 vCPUs (Intel Xeon)."]}